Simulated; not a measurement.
{"formula": "Ti", "space_group": "Fmmm", "property": "phonon-limited electrical resistivity", "method": {"name": "An attempt at harmonic phonons and their coupling to each spin's electrons by linear response in PBEsol, without spin–orbit coupling", "program": "dft", "known_error": "It leaves out magnons and disorder of the spins, and in our tests it gave 0.24 to 0.79 times the measured resistivities of seven magnets that are ordered at 300 K, and Fe's current a polarisation of 21%, against 77% measured in a film (arXiv:2412.20531)."}, "notes": ["It's in PBEsol since we don't run r²SCAN's linear response on magnets.", "The remaining notes are on the crystal's structure and ground state.", "A non-collinear magnetic order, of which none was calculated, may be lower.", "r²SCAN can give a metal moments that are too large, or that the real one lacks, and can choose the wrong order."], "caution": "The crystal's structure or ground state is in some doubt; see the notes after the results.", "values": {"resistivity_300K_microohm_cm": null}, "structure": {"cell": {"a": 3.405, "b": 4.309, "c": 4.805}, "sites": [["Ti", "4a", 0, 0, 0]], "relaxed_in": "r²SCAN", "starting_structure": "a calculated one from the Materials Project"}, "ground_state": {"method": "r²SCAN", "program": "dft", "energy_above_hull_meV_per_atom": 81, "magnetic_order": "antiferromagnetic"}, "notes_on_the_results": {"notes": ["No value is given. PBEsol loses its moments, so the response would be of another state than the ground state's. Either state may be the real one.", "The remaining notes are on the crystal's structure and ground state.", "The crystal's relaxation began in space group Im-3m with 1 atom in the primitive cell, and didn't keep that symmetry.", "The crystal lies 81 meV per atom above another structure of this formula, one from the Materials Project in space group P6/mmm.", "Against the structure on which the magnetic orders were first compared, the lowest one's relaxation strains the crystal by up to 7.8%."]}, "run_times": {"this_property": ["PBEsol single point (2 atoms, 288 k-points, spin-polarised): 4 s on 4 vCPUs (AMD EPYC).", "PBEsol relaxation, 4 runs (2 atoms): from 10 s (2,592 k-points, 4 steps) to 20 s (2,592 k-points, spin-polarised, 10 steps) on 4 vCPUs (AMD EPYC), summing to 57 s.", "Together these used 4.1 vCPU-minutes."]}}